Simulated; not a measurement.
{"fragment": "F2", "formula": "F2", "face": "NiSi(111)", "about": "Part of a network of reactions for the thermal atomic layer deposition of NiSi on itself. The slab was cut from the crystal at rev-vdW-DF2's lattice (a = 5.156, b = 3.364, c = 5.600 Å), and is 8.2 Å thick, with its lowest 57% of atoms held and Ni and Si outermost. In rev-vdW-DF2 it had the lowest surface energy, by only 1 to 3%, of 39 endings of 9 low-index faces that aren't polar, each in its smallest cell, at chemical potentials midway between those of the film's equilibria with its two neighbouring solids. In rev-vdW-DF2's tests of this slab with Cl, CO and an adatom, a finer k-mesh than the energies' moved an energy of adsorption by up to 0.01 eV (0.8%), a wider cell (where the site was the same) by 0.009 eV (0.7%), and more held layers by 0.03 eV (2.3%), where the percentages are of those energies' mean size.", "method": "Plane-wave PAW DFT. rev-vdW-DF2 made the structures and vibrations, from starts that learned potentials proposed, and r²SCAN+rVV10, optB88-vdW and RPBE are single points on those structures. optB88-vdW is close kin to rev-vdW-DF2, so their agreement shows little, and RPBE has no dispersion, so it binds large fragments too weakly. A star marks what is adsorbed. Each fragment is alone in its cell on a clean face, where a film that grows is crowded and rough. Energies are electronic, with no zero-point energy unless they say so. The slab is Ni42Si48, with its lowest 51 atoms held, in a cell of 1.16 nm² by 25 Å, with a dipole correction. Its k-mesh is 2×2 shifted for structures and 3×3 shifted for energies, which are extrapolated from a Gaussian smearing of 0.2 eV. Each energy had a search for lower electronic states. rev-vdW-DF2's also tested for a magnet, and the other methods have spin only where it found one. Free molecules and solids were relaxed in rev-vdW-DF2 too, in cells and meshes of their own, and each method has one cutoff for them and the slab. Atoms count as bonded within 1.22 times the sum of their covalent radii plus 0.1 Å, and hollows of different stacking aren't told apart. Wavenumbers are with the slab held still, so by the reduced mass the stretch of a bond to one of its atoms is too low, by up to about half where that atom is much the lighter.", "search": "The learned potential PET-MAD relaxed 40 starts, which were made by docking it at random sites. Another learned potential relaxed 48 more starts. DFT relaxed 3 of the proposed structures.", "known_errors": ["Against 9 binding energies of H, O and small molecules on Ru, Rh and Ir, derived from measurements, the mean absolute error was 0.33 eV (29% of the mean size) in rev-vdW-DF2, 0.49 (43%) in r²SCAN+rVV10, 0.33 (29%) in optB88-vdW and 0.29 (25%) in RPBE. In rev-vdW-DF2, all of them were too strong. RPBE's error is mostly that of NH₃ and two alkanes, which it binds too weakly or not at all. In rev-vdW-DF2, 7 differences between them of over 0.2 eV (0.61 on average) were 25% off, and 100% had the right sign. So rev-vdW-DF2 missed our pass mark (0.2 eV and 25%, with differences under 50% off and 85% right in sign). Trends between faces are barely tested. No measured case had a halogen, a precursor or a large ligand, or was on Mo or a compound.", "A random 75 early fragments were searched again, about three times as hard and from another seed. In rev-vdW-DF2 that found a state over 0.1 eV lower (3% of a mean formation energy) in 6 of them, by at most 0.8 eV. The larger ones among them had had about 50 to 65 starts on PET-MAD, where later ones have 112."], "first_starts_that_became_something_else_on_PET-MAD": {"2 F*": 40}, "outcome": "No minimum was found in which it stays whole. In rev-vdW-DF2 the lowest of its starts relaxed to 2 F*.", "run_times": ["a search for a fragment's poses with the learned potential PET-MAD (92 atoms): 195 s on 16 vCPUs (AMD EPYC).", "relaxations with a learned potential, and not DFT (92 atoms): 9 s on one shared H100.", "rev-vdW-DF2 relaxation of a slab, 4 runs (90 to 92 atoms): 40 to 408 s each on 16 vCPUs (AMD EPYC).", "rev-vdW-DF2 single point on a slab, with a search for lower electronic states, 2 runs (90 atoms): 27 to 255 s each on 16 vCPUs (AMD EPYC).", "r²SCAN+rVV10 single point on a slab, with a search for lower electronic states (90 atoms): 126 s on 16 vCPUs (AMD EPYC).", "optB88-vdW single point on a slab, with a search for lower electronic states (90 atoms): 44 s on 16 vCPUs (AMD EPYC).", "RPBE single point on a slab, with a search for lower electronic states (90 atoms): 29 s on 16 vCPUs (AMD EPYC)."]}